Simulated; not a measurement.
{"formula": "KCl", "space_group": "Fm-3m", "property": "relaxed structure and ground state", "method": {"name": "vdW-DF3-opt2", "program": "VASP 6.6.1", "in_general": "The crystal is relaxed with density functional theory in VASP, a plane-wave PAW code, using vdW-DF3-opt2, a nonlocal van der Waals functional, with spin. DFT starts from a learned potential's guess (PET-MAD or PET-OMat) where that lies near the starting structure, and from the starting structure too where the guess goes far. A few collinear magnetic orders are tried wherever a moment survives, and the relaxation keeps the starting symmetry unless such an order lowers it. All this is at 0 K, for perfectly ordered crystals, without zero-point energy, spin–orbit coupling or a Hubbard U. VASP gives the energies, forces and stresses, and our own optimiser moves the atoms and the cell, with the stress corrected for the finite cutoff."}, "structure": {"cell": {"a": 6.223}, "sites": [["K", "4a", 0, 0, 0], ["Cl", "4b", 0.5, 0.5, 0.5]], "relaxed_in": "vdW-DF3-opt2", "starting_structure": "a measured one from the Crystallography Open Database", "before_relaxation": {"space_group": "Fm-3m", "cell": {"a": 6.288}, "sites": [["K", "4a", 0, 0, 0], ["Cl", "4b", 0.5, 0.5, 0.5]]}}, "values": {"volume_Å3_per_atom": 30.12, "density_g_per_cm3": 2.05, "formation_energy_eV_per_atom": -2.151, "band_gap_eV": 5.06, "least_direct_gap_eV": 5.06, "magnetic_order": "none"}, "measured": ["Measured at 298 K: a = 6.288 Å (Walker et al., American Mineralogist 89, 204, 2004; COD 9003112). The relaxed volume is 3.1% smaller."], "notes_on_the_results": {"notes": ["Relaxed KCl: space group Fm-3m, 2 atoms in the primitive cell, 30.12 Å³ per atom, 2.05 g/cm³", "Neighbours: K has 6 Cl at 3.11 Å [KCl₆ octahedron]. Cl has 6 K at 3.11 Å.", "Formation energy: −2.151 eV per atom, from bcc K (space group Im-3m) and Cl₂ molecules.", "Magnetism: no moments survive from a start with parallel spins.", "Band gap (vdW-DF3-opt2): 5.06 eV, direct, at Γ."]}, "run_times": {"this_calculation": ["VASP, vdW-DF3-opt2 single point, 2 runs (2 atoms): 9 s (4×4×4 k-mesh, spin-polarised, light settings) and 34 s (7×7×7 k-mesh) on 16 vCPUs (AMD EPYC).", "The learned potential PET-OMat, finite-difference Hessian to precondition DFT's relaxation (2 atoms): 11 s on 4 vCPUs (AMD EPYC).", "VASP, vdW-DF3-opt2 relaxation (2 atoms, 4×4×4 k-mesh, 3 steps): 17 s on 16 vCPUs (AMD EPYC).", "VASP, vdW-DF3-opt2 single point with band energies (2 atoms, 5×5×5 k-mesh, bands at 47 k-points): 16 s on 16 vCPUs (AMD EPYC).", "Together these used 21 vCPU-minutes."]}}